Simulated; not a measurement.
{"formula": "Ba4InBi8", "space_group": "Pmm2", "property": "relaxed structure and formation energy", "method": {"name": "r²SCAN+rVV10", "program": "our DFT code"}, "notes": ["A learned potential took the relaxation's first steps, and DFT finished it. No distortion of lower symmetry was looked for, except any that an order of spins or orbitals brings, so the crystal may be unstable against one.", "The values with spin–orbit coupling rest on a further run, with no atom moved. All the others leave it out. In our tests on six compounds, our DFT code and VASP differed by 0.01 eV per atom on average in the coupling's effect on the formation energy.", "The hull is built from a list of measured and predicted phases of these elements, in the same method. Most of those were relaxed by a learned potential and then loosely by DFT, which in a few left the potential's cell as it was.", "Without spin–orbit coupling, which lowers free atoms of Tl, Pb, Bi and Po, the cohesive energy is too high.", "The states at the Fermi level are averaged over about 0.1 eV.", "A label such as Ba1 counts that element's sites, in the structure's order.", "The formation energy is relative to bcc Ba, fcc In and rhombohedral Bi.", "Our list of phases has no other structure of this formula, so none was compared."], "values": {"formation_energy_eV_per_atom": -0.701, "energy_above_hull_meV_per_atom": 62, "cohesive_energy_eV_per_atom": 3.16, "band_gap_eV": 0.0, "states_at_fermi_level_per_eV_per_atom": 0.36, "unenhanced_sommerfeld_coefficient_mJ_per_K2_per_mol_of_atoms": 0.84, "density_g_per_cm3": 8.2, "volume_Å3_per_atom": 36.4, "magnetic_order": "none", "formation_energy_with_spin_orbit_eV_per_atom": -0.719, "band_gap_with_spin_orbit_eV": 0.0, "states_at_fermi_level_with_spin_orbit_per_eV_per_atom": 0.39, "dimensions_of_bonding": 3, "is_polar": true, "nearest_neighbours_Å": {"In–Bi": 3.0, "Bi–Bi": 3.15, "Ba–Bi": 3.54, "Ba–In": 3.77}, "neighbours": {"Ba1": "10 Bi at 3.61 to 3.94 Å", "Ba2": "10 Bi at 3.54 to 3.73 Å", "Ba3": "10 Bi at 3.58 to 3.83 Å", "Ba4": "4 In at 3.77 Å and 8 Bi (4 at 3.84, 2 at 3.99 and 2 at 4.15 Å) [2 more Bi at 4.55 Å]", "In": "5 Bi (2 at 3.00, 1 at 3.01 and 2 at 3.14 Å) and 4 Ba at 3.77 Å", "Bi1 and Bi8": "4 Bi at 3.50 Å and 4 Ba at 3.63 to 3.68 Å", "Bi2": "1 In at 3.01 Å, 2 Bi at 3.19 Å and 6 Ba (2 at 3.73 and 4 at 3.84 Å)", "Bi3 and Bi7": "2 Bi at 3.15 Å (97° apart) and 6 Ba at 3.58 to 3.94 Å", "Bi4": "2 In at 3.14 Å (110° apart), 4 Bi at 3.49 Å and 4 Ba (2 at 3.81 and 2 at 3.99 Å)", "Bi5": "2 Bi at 3.19 Å (96° apart) and 4 Ba at 3.54 Å", "Bi6": "2 In at 3.00 Å (104° apart), 4 Bi at 3.49 Å and 4 Ba (2 at 3.64 and 2 at 4.15 Å)"}, "lowest_mixture_of_other_formulas": [{"formula": "BaBi2", "space_group": "P2_1/m", "share_of_atoms": 0.808, "formation_energy_eV_per_atom": -0.817, "structure_is_by_analogy": true}, {"formula": "BaIn2Bi2", "space_group": "P2_1/m", "share_of_atoms": 0.192, "formation_energy_eV_per_atom": -0.538, "structure_is_by_analogy": true}], "energy_above_that_mixture_meV_per_atom": 62}, "structure": {"cell": {"a": 4.729, "b": 5.142, "c": 19.46}, "sites": [["Ba", "1a", 0, 0, 0], ["Ba", "1b", 0, 0.5, 0.4694], ["Ba", "1c", 0.5, 0, 0.1932], ["Ba", "1d", 0.5, 0.5, 0.6906], ["In", "1a", 0, 0, 0.763], ["Bi", "1a", 0, 0, 0.3374], ["Bi", "1a", 0, 0, 0.6081], ["Bi", "1b", 0, 0.5, 0.1536], ["Bi", "1b", 0, 0.5, 0.8557], ["Bi", "1c", 0.5, 0, 0.4978], ["Bi", "1c", 0.5, 0, 0.8577], ["Bi", "1d", 0.5, 0.5, 0.047], ["Bi", "1d", 0.5, 0.5, 0.3248]], "relaxed_in": "r²SCAN+rVV10", "before_relaxation": {"source": "a calculated one from the Alexandria database", "space_group": "Pmm2", "cell": {"a": 4.795, "b": 5.236, "c": 19.533}, "sites": [["Ba", "1a", 0, 0, 0], ["Ba", "1b", 0, 0.5, 0.4697], ["Ba", "1c", 0.5, 0, 0.1914], ["Ba", "1d", 0.5, 0.5, 0.6908], ["In", "1a", 0, 0, 0.7603], ["Bi", "1a", 0, 0, 0.3373], ["Bi", "1a", 0, 0, 0.6045], ["Bi", "1b", 0, 0.5, 0.156], ["Bi", "1b", 0, 0.5, 0.854], ["Bi", "1c", 0.5, 0, 0.4911], ["Bi", "1c", 0.5, 0, 0.8564], ["Bi", "1d", 0.5, 0.5, 0.0466], ["Bi", "1d", 0.5, 0.5, 0.3247]]}}, "notes_on_the_results": {"notes": ["The relaxed crystal is itself among the listed phases, one from Alexandria.", "No lower state came from starting with parallel or opposed spins."], "on_the_method": {"known_error": "On compounds with a large volume per atom in our tests, it missed measured formation enthalpies by 0.06 eV per atom and volumes by 1.7% on average. Its competing phases and elements may have used any of our builds. Put on one zero, their energies agreed within 0.13 meV per atom in nine of ten, but about one magnetic run in fifty ended in another state."}}, "run_times": {"relaxation_and_ground_state": ["The learned potential PET-MAD, first guess at the structure, which DFT may not use (13 atoms): 13 s on 4 vCPUs (Intel Xeon).", "Our DFT code, r²SCAN+rVV10 single point, 3 runs (13 atoms): from 26 s (64 k-points, light settings) to 34 s (100 k-points, light settings) on 4 vCPUs (AMD EPYC), summing to 94 s.", "Our DFT code, r²SCAN+rVV10 single point, 7 runs (spin-polarised, light settings): from 14 s (13 atoms, 64 k-points) to 31 s (26 atoms, 50 k-points) on 16 vCPUs (AMD EPYC), summing to 2.4 min.", "Our DFT code, r²SCAN+rVV10 relaxation, 2 runs (13 atoms): 34 s (84 k-points, 7 steps) and 41 s (196 k-points, 5 steps) on 16 vCPUs (AMD EPYC).", "Our DFT code, r²SCAN+rVV10 single point with band energies (13 atoms, 98 k-points, bands at 126 k-points): 37 s on 16 vCPUs (AMD EPYC).", "Our DFT code, r²SCAN+rVV10 single point with density of states (13 atoms, 36 k-points, 288-point k-mesh for the density of states): 18 s on 16 vCPUs (AMD EPYC).", "Our DFT code, r²SCAN+rVV10+SOC single point with density of states (13 atoms, 36 k-points, 288-point k-mesh for the density of states): 66 s on 16 vCPUs (AMD EPYC).", "Together these used 98 vCPU-minutes."]}}